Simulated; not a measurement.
{"material": "amorphous SiO₂/largely crystalline HfO₂ with an oxide layer of 75% Zr and 25% Ce", "family": "dipole layers between amorphous silica and largely crystalline hafnia", "design": {"dopant": "Ce", "codopant": "Zr", "share": 75}, "added_cations_1e14_per_cm2": {"Ce": 1.81, "Zr": 5.44}, "method": "Learned potentials made this structure. NEP89 quenched the two films, and PET-MAD relaxed them, and then, with every mass set to 25 u, melted the middle of the stack at 5000 K, held it at 3200 K for 4.5 ps, cooled it to 1400 K in 9 ps and then to 100 K, and relaxed it. r²SCAN at 500 eV (PAW, Γ point, dipole correction) then relaxed it for up to 12 steps, towards 0.12 eV/Å. Atoms tagged 0 stayed where the potentials put them, and those tagged 2 moved as one body. The undoped stacks' and crystalline oxides' values were calculated beforehand in the DFT code, with the same PAW files. A threshold shift is the vacuum step of a blank, which is the same stack with a layer of HfO₂, less this stack's.", "check_against_measurements": "This method missed its check: for six elements, differences between mean shifts were 0.32 V off, where 0.25 was allowed and predicting no change gives 0.44. That supports a large change's direction, and not its size. The other quantities are unchecked. No measured shift was compared for Ce. No measured shift was compared for Zr.", "limits": "There is no silicon channel, gate metal or fixed charge, and the layer was put at the interface by hand. The potentials have no explicit long-range electrostatics. PET-MAD's energies favour large dipoles more than r²SCAN's do, so it probably exaggerates differences between layers. The slab's free faces can set its gap. The melt's height is fixed by an assumed volume for each oxide, which the added thickness mostly repeats.", "note": "This is one small glass. Its step scatters from glass to glass by 0.6 to 1.2 V, depending on the layer, so only the mean of many is a prediction. A state's shares are as the DFT code divides it among the atoms, and another division would give other shares.", "zero_of_the_shifts": "The blank only adds HfO₂ to HfO₂, which should shift nothing, yet its vacuum step lies 0.26 ± 0.05 V from that of the stack with no layer, for an unknown cause. So the zero of these shifts is unsure by about that much, and those from the blank were mostly more negative than the measured ones.", "threshold_shift_of_all_cells_V": {"mean": -0.289, "standard_error": 0.06, "cells": 124, "mean_from_the_stack_with_no_layer": -0.02}, "r2SCAN": {"vacuum_step_hafnia_less_silica_eV": -1.589, "slab_gap_eV": 1.36, "highest_filled_state_shares": {"O": 0.95, "Si": 0.03, "Hf": 0.0, "Zr": 0.01, "Ce": 0.01}, "lowest_empty_state_shares": {"O": 0.06, "Si": 0.0, "Hf": 0.0, "Zr": 0.0, "Ce": 0.93}, "threshold_shift_V": 0.193, "largest_force_left_eV_per_angstrom": 0.068, "dopants": {"Ce": {"effective_coordination_number": 5.92, "oxygen_bond_angstrom": 2.271, "share_of_its_oxygens_on_Si": 0.62, "share_of_its_oxygens_on_Hf": 0.46}, "Zr": {"effective_coordination_number": 5.42, "oxygen_bond_angstrom": 2.077, "share_of_its_oxygens_on_Si": 0.53, "share_of_its_oxygens_on_Hf": 0.5}}, "Si_O_Si_bridges": 36, "oxygens_on_one_Si": 24, "O_O_bonds": 0}, "structure_from_the_learned_potentials": {"cell_angstrom": [10.5, 10.5, 29.0], "elements": "O O Si O Si O O O O O Si Si O O O O O O O Si O O Si O O O O O Si O O O O Si O Si O Si O O Si O O O Si O O O Si O Si Si Si Si Si O O O O O O O O O Si Si Si Si O Si O Si O O O Hf O O O O O O O Hf Hf O O O O O Hf Hf O O O O O O Hf Hf O O Hf O Hf O O Hf Hf O Hf Hf O O Hf O Hf O O Hf O O O O O O Hf O Hf O O Hf O O O Hf O Hf Hf O O Hf Hf O O O O Zr Zr Zr O O O O O O O Ce Zr Zr O O O O Ce O O Zr", "tags": "111011001000011111000100110010101011101010011011010000000011000001111111212212121112222111212211112111111221122112221222212122221122111211222112111111111111111111111111", "positions_angstrom": [[3.955, 5.168, 11.616], [10.144, 4.232, 9.124], [1.147, 0.651, 9.022], [2.556, 7.418, 8.534], [1.923, 1.736, 11.848], [1.303, 5.787, 11.827], [2.048, 0.667, 7.707], [3.734, 3.728, 5.773], [1.33, 9.651, 9.586], [0.396, 8.59, 7.489], [4.088, 7.032, 8.184], [5.14, 9.681, 6.654], [4.251, 5.845, 7.096], [0.808, 1.489, 13.003], [0.415, 8.042, 16.554], [8.856, 1.165, 14.746], [0.366, 7.311, 9.876], [9.718, 7.224, 12.235], [7.866, 5.01, 7.384], [4.957, 4.532, 6.458], [5.914, 10.472, 7.856], [8.138, 10.489, 9.285], [1.022, 4.642, 8.347], [4.654, 8.32, 7.394], [6.014, 1.52, 14.698], [6.311, 8.967, 9.987], [7.579, 8.41, 7.685], [7.849, 2.363, 8.124], [2.456, 4.784, 11.159], [9.134, 9.117, 5.612], [9.401, 4.468, 11.659], [1.551, 3.405, 7.435], [7.493, 4.271, 9.755], [1.189, 8.236, 8.837], [1.884, 8.921, 14.531], [0.697, 7.94, 14.947], [4.466, 8.382, 11.79], [7.139, 3.821, 8.204], [1.702, 8.402, 11.976], [9.204, 5.132, 5.241], [0.669, 7.323, 11.482], [6.347, 9.361, 5.579], [3.873, 10.435, 5.981], [2.156, 4.85, 9.528], [2.173, 3.857, 16.901], [7.524, 7.031, 5.498], [6.722, 7.046, 11.644], [10.221, 1.095, 8.405], [2.306, 0.413, 6.123], [1.509, 1.578, 10.275], [7.704, 5.474, 5.836], [7.001, 9.549, 8.679], [0.225, 5.644, 5.629], [2.143, 3.384, 5.893], [7.676, 8.526, 6.06], [5.615, 3.677, 7.675], [6.231, 4.824, 5.429], [2.024, 1.841, 5.39], [4.927, 6.827, 9.56], [8.997, 2.232, 10.427], [0.423, 7.21, 5.173], [0.58, 5.734, 7.223], [1.295, 9.807, 5.458], [1.266, 4.502, 5.064], [0.193, 8.676, 5.898], [5.531, 7.799, 10.76], [9.032, 3.858, 10.264], [8.791, 1.423, 9.05], [3.76, 3.994, 16.864], [6.048, 10.377, 15.056], [4.67, 9.765, 14.516], [5.824, 6.16, 15.621], [9.154, 6.888, 22.101], [2.28, 7.551, 18.423], [7.405, 9.641, 23.874], [5.657, 8.352, 23.495], [3.995, 8.163, 20.096], [2.159, 4.368, 21.911], [3.807, 5.488, 20.118], [3.909, 1.958, 23.933], [4.457, 6.573, 16.38], [0.456, 2.939, 20.081], [1.607, 5.083, 17.843], [9.161, 3.11, 23.499], [0.406, 0.524, 22.4], [5.663, 4.36, 21.914], [0.41, 1.958, 23.928], [9.322, 2.73, 18.241], [7.249, 9.43, 14.363], [7.282, 2.833, 16.578], [9.155, 8.353, 23.493], [9.222, 4.163, 19.781], [3.902, 9.642, 23.869], [7.406, 7.201, 23.921], [4.169, 0.203, 20.15], [7.455, 2.996, 19.912], [3.746, 2.989, 19.981], [8.899, 8.143, 18.082], [7.406, 5.769, 22.395], [9.048, 9.348, 19.814], [7.247, 0.246, 20.034], [2.207, 3.349, 11.88], [4.154, 6.75, 18.379], [0.191, 0.248, 20.284], [2.19, 9.067, 19.838], [3.904, 7.203, 23.921], [3.906, 4.398, 23.866], [2.036, 4.179, 19.827], [0.338, 1.358, 18.569], [0.402, 9.644, 23.865], [3.905, 5.772, 22.395], [7.416, 6.689, 18.496], [5.576, 2.389, 18.376], [7.411, 1.956, 23.936], [3.907, 0.524, 22.407], [0.408, 4.399, 23.862], [5.609, 4.003, 19.839], [5.66, 9.611, 21.916], [2.157, 6.891, 22.097], [5.661, 3.107, 23.501], [2.159, 1.639, 22.113], [5.752, 5.327, 18.397], [5.656, 6.885, 22.104], [7.457, 5.468, 20.276], [2.154, 9.614, 21.911], [9.159, 4.364, 21.911], [2.16, 3.11, 23.497], [5.66, 1.635, 22.119], [0.274, 1.941, 14.827], [0.774, 6.391, 14.528], [9.157, 1.639, 22.115], [7.408, 0.522, 22.408], [3.095, 0.699, 12.246], [9.636, 3.596, 14.438], [9.185, 5.556, 18.299], [2.156, 8.355, 23.49], [5.736, 8.018, 18.291], [5.73, 9.228, 19.906], [0.406, 5.774, 22.389], [7.411, 4.397, 23.869], [9.151, 9.614, 21.914], [7.572, 1.716, 18.34], [5.239, 2.76, 16.301], [0.407, 7.203, 23.917], [6.787, 10.456, 16.601], [9.662, 8.499, 14.461], [1.509, 3.38, 15.553], [10.088, 5.282, 13.328], [3.231, 9.371, 13.058], [3.645, 1.425, 18.599], [6.903, 3.375, 12.804], [5.945, 6.865, 14.124], [5.799, 4.518, 15.074], [4.088, 1.212, 16.697], [1.955, 2.665, 18.079], [9.059, 0.213, 18.26], [8.237, 5.828, 13.848], [8.954, 9.739, 16.148], [7.878, 7.687, 13.356], [7.733, 2.826, 14.559], [2.071, 0.07, 18.549], [0.46, 5.532, 20.236], [7.443, 8.133, 20.174], [7.156, 6.541, 16.458], [5.866, 5.08, 12.66], [0.298, 8.219, 19.832], [0.285, 0.795, 16.485], [0.286, 6.908, 18.234]]}, "structure_after_r2SCAN": {"cell_angstrom": [10.5, 10.5, 29.0], "elements": "O O Si O Si O O O O O Si Si O O O O O O O Si O O Si O O O O O Si O O O O Si O Si O Si O O Si O O O Si O O O Si O Si Si Si Si Si O O O O O O O O O Si Si Si Si O Si O Si O O O Hf O O O O O O O Hf Hf O O O O O Hf Hf O O O O O O Hf Hf O O Hf O Hf O O Hf Hf O Hf Hf O O Hf O Hf O O Hf O O O O O O Hf O Hf O O Hf O O O Hf O Hf Hf O O Hf Hf O O O O Zr Zr Zr O O O O O O O Ce Zr Zr O O O O Ce O O Zr", "tags": "111011001000011111000100110010101011101010011011010000000011000001111111212212121112222111212211112111111221122112221222212122221122111211222112111111111111111111111111", "positions_angstrom": [[3.805, 5.228, 11.596], [10.142, 4.237, 9.142], [1.12, 0.635, 8.995], [2.556, 7.418, 8.534], [1.807, 1.715, 11.808], [1.143, 5.705, 11.826], [2.048, 0.667, 7.707], [3.734, 3.728, 5.773], [1.314, 9.648, 9.596], [0.396, 8.59, 7.489], [4.088, 7.032, 8.184], [5.14, 9.681, 6.654], [4.251, 5.845, 7.096], [0.597, 1.49, 12.864], [0.01, 8.086, 16.443], [8.58, 1.054, 14.544], [0.325, 7.286, 9.831], [9.562, 7.148, 12.162], [7.866, 5.01, 7.384], [4.957, 4.532, 6.458], [5.914, 10.472, 7.856], [8.133, 10.479, 9.308], [1.022, 4.642, 8.347], [4.654, 8.32, 7.394], [5.689, 1.409, 14.552], [6.258, 8.998, 9.976], [7.579, 8.41, 7.685], [7.849, 2.363, 8.124], [2.33, 4.756, 11.165], [9.134, 9.117, 5.612], [9.279, 4.435, 11.677], [1.551, 3.405, 7.435], [7.472, 4.266, 9.752], [1.189, 8.236, 8.837], [1.644, 8.96, 14.505], [0.448, 7.976, 14.864], [4.364, 8.421, 11.725], [7.139, 3.821, 8.204], [1.566, 8.297, 11.973], [9.204, 5.132, 5.241], [0.524, 7.236, 11.447], [6.347, 9.361, 5.579], [3.873, 10.435, 5.981], [2.132, 4.851, 9.534], [1.788, 3.835, 16.721], [7.524, 7.031, 5.498], [6.635, 7.053, 11.577], [10.196, 1.063, 8.364], [2.306, 0.413, 6.123], [1.468, 1.598, 10.224], [7.704, 5.474, 5.836], [7.001, 9.549, 8.679], [0.225, 5.644, 5.629], [2.143, 3.384, 5.893], [7.676, 8.526, 6.06], [5.615, 3.677, 7.675], [6.231, 4.824, 5.429], [2.024, 1.841, 5.39], [4.914, 6.811, 9.556], [9.003, 2.22, 10.411], [0.423, 7.21, 5.173], [0.58, 5.734, 7.223], [1.295, 9.807, 5.458], [1.266, 4.502, 5.064], [0.193, 8.676, 5.898], [5.454, 7.84, 10.725], [9.008, 3.846, 10.25], [8.784, 1.408, 9.039], [3.376, 3.988, 16.759], [5.756, 10.304, 15.029], [4.404, 9.618, 14.544], [5.436, 6.123, 15.427], [8.697, 6.801, 21.907], [1.857, 7.511, 18.226], [6.948, 9.554, 23.68], [5.2, 8.265, 23.301], [3.575, 8.055, 19.912], [1.702, 4.281, 21.717], [3.348, 5.397, 19.915], [3.452, 1.871, 23.739], [4.056, 6.544, 16.154], [0.026, 2.874, 19.899], [1.181, 5.048, 17.65], [8.704, 3.022, 23.305], [-0.051, 0.437, 22.206], [5.206, 4.273, 21.72], [-0.047, 1.871, 23.734], [8.876, 2.655, 18.069], [6.985, 9.354, 14.382], [6.88, 2.79, 16.401], [8.698, 8.266, 23.299], [8.764, 4.08, 19.592], [3.445, 9.555, 23.675], [6.949, 7.113, 23.727], [3.709, 0.097, 19.912], [6.994, 2.916, 19.716], [3.294, 2.883, 19.781], [8.486, 8.072, 17.917], [6.949, 5.682, 22.201], [8.619, 9.271, 19.642], [6.816, 0.163, 19.848], [2.164, 3.311, 11.881], [3.725, 6.677, 18.154], [-0.244, 0.178, 20.114], [1.798, 9.012, 19.642], [3.447, 7.115, 23.727], [3.449, 4.31, 23.672], [1.609, 4.12, 19.637], [-0.085, 1.32, 18.431], [-0.055, 9.556, 23.671], [3.448, 5.684, 22.201], [6.986, 6.612, 18.326], [5.138, 2.316, 18.157], [6.954, 1.869, 23.742], [3.45, 0.437, 22.213], [-0.049, 4.312, 23.668], [5.156, 3.915, 19.644], [5.203, 9.524, 21.722], [1.7, 6.804, 21.903], [5.204, 3.019, 23.307], [1.702, 1.551, 21.918], [5.311, 5.263, 18.227], [5.199, 6.798, 21.91], [7.011, 5.382, 20.083], [1.697, 9.527, 21.717], [8.702, 4.276, 21.717], [1.702, 3.023, 23.303], [5.203, 1.548, 21.925], [-0.026, 1.878, 14.67], [0.566, 6.411, 14.511], [8.7, 1.552, 21.921], [6.951, 0.434, 22.214], [2.934, 0.655, 12.269], [9.305, 3.518, 14.376], [8.761, 5.49, 18.132], [1.698, 8.267, 23.296], [5.303, 7.947, 18.09], [5.292, 9.142, 19.713], [-0.051, 5.686, 22.195], [6.954, 4.31, 23.675], [8.694, 9.527, 21.72], [7.128, 1.617, 18.145], [4.839, 2.758, 16.09], [-0.05, 7.116, 23.723], [6.426, 10.481, 16.575], [9.451, 8.541, 14.29], [1.189, 3.372, 15.331], [9.895, 5.233, 13.358], [3.047, 9.303, 13.026], [3.207, 1.368, 18.354], [6.71, 3.318, 12.681], [5.689, 6.834, 13.955], [5.382, 4.494, 14.87], [3.605, 1.257, 16.424], [1.519, 2.629, 17.868], [8.67, 0.152, 18.106], [8.061, 5.862, 13.843], [8.687, 9.679, 16.055], [7.708, 7.682, 13.277], [7.43, 2.666, 14.426], [1.63, 0.027, 18.362], [0.025, 5.466, 20.039], [7.002, 8.053, 19.994], [6.745, 6.44, 16.313], [5.725, 5.067, 12.503], [-0.113, 8.16, 19.672], [-0.089, 0.755, 16.338], [-0.133, 6.845, 18.102]]}, "run_times": ["melt and quench of 2 cells with the learned potential PET-MAD, 64 runs (168 atoms): 2,177 to 7,781 s each on 4 vCPUs (AMD EPYC, Intel Xeon).", "r²SCAN relaxation, 128 runs (168 atoms): 385 to 3,536 s each on 16 vCPUs (AMD EPYC, Intel Xeon).", "HSE06 single point, 4 runs (168 atoms): 550 to 2,776 s each on 16 vCPUs (AMD EPYC, Intel Xeon)."]}